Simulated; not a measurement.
{"formula": "Ga2SbAs", "space_group": "P-4m2", "property": "core-level binding energy in X-ray photoemission", "of": {"line": "As 3d5/2"}, "method": {"name": "HSE06 without the valence electrons' spin–orbit coupling, with a core electron taken out of one atom in a supercell of 32 atoms, and the valence electrons relaxed (ΔSCF)", "program": "dft", "known_error": "In our tests without moments, this calculation in HSE06 put 15 measured lines of elements past Ti too low by 0.4 to 2.8 eV, so only differences between one element's crystals should be set against measurements."}, "notes": ["The hole leaves the supercell charged. The DFT code adds 0.16 eV for its periodic images, with the electrons' permittivity of 14.2 to 14.4 that it gives in r²SCAN.", "Counted from the valence band's top, an energy tells as much of that top as of the atom's charge, and a spectrum that is counted from the Fermi level would lie higher.", "If the valence band's top is mainly of the p states of Sb, spin–orbit coupling would raise it, and the energy with it, by tenths of an eV.", "The energies are the calculation's own, with no measured line to set their scale. In the supercell, the DFT code's search for a lower state of the electrons was off. Satellites, vibrations and surfaces are left out.", "The remaining notes are on the crystal's structure and ground state.", "The ground state's two gaps alone don't show whether spin–orbit coupling has inverted the bands.", "With spin–orbit coupling a gap in r²SCAN+rVV10 is usually too narrow, unless the bands are inverted, so it needn't be nearer the real one than the gap without."], "caution": "The crystal's structure or ground state is in some doubt; see the notes after the results.", "values": {"binding_energy_from_the_valence_band_top_eV": 40.38, "counted_from": "the valence band's top"}, "structure": {"cell": {"a": 4.157, "c": 5.88}, "sites": [["Ga", "2g", 0, 0.5, 0.2672], ["Sb", "1a", 0, 0, 0], ["As", "1c", 0.5, 0.5, 0.5]], "relaxed_in": "r²SCAN+rVV10", "starting_structure": "an ordered model of a disordered alloy, made by putting other elements into a structure from the Materials Project or the Crystallography Open Database and relaxing it with the learned potential PET-OMat"}, "ground_state": {"method": "r²SCAN+rVV10", "program": "dft", "energy_above_hull_meV_per_atom": 35, "magnetic_order": "none"}, "notes_on_the_results": {"notes": ["The same calculation in plain r²SCAN gives 41.46 eV. Part of that difference is the core's own, and alike in all of the element's crystals.", "The remaining notes are on the crystal's structure and ground state.", "In r²SCAN+rVV10, a gap as narrow as this crystal's is often half the real one, or less."]}, "run_times": {"this_property": ["HSE06 single point (4 atoms, 64 k-points): 10 s on 16 vCPUs (AMD EPYC).", "r²SCAN DFPT permittivity and Born charges with their ground state (4 atoms, 294 k-points, 2,816-point k-mesh for the density and further k-points of its own for the field's response): 2.5 min on 4 vCPUs (AMD EPYC).", "pydefect, image-charge correction: 2 s on 4 vCPUs (AMD EPYC).", "HSE06 ΔSCF core-level binding energy from a ground state and a spin-polarised core-hole run (32 atoms, 2×2×2 k-mesh): 19 min on 16 vCPUs (AMD EPYC).", "r²SCAN+rVV10 single point (4 atoms, 64 k-points): 4 s on 4 vCPUs (AMD EPYC).", "r²SCAN single point (4 atoms, 64 k-points): 5 s on 4 vCPUs (AMD EPYC).", "r²SCAN ΔSCF core-level binding energy from a ground state and a spin-polarised core-hole run (32 atoms, 2×2×2 k-mesh): 39 s on 16 vCPUs (AMD EPYC).", "Together these used 5.4 vCPU-hours."]}}